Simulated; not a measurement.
{"formula": "Sr7W4O19", "space_group": "C2/m", "property": "Seebeck coefficient against doping and temperature", "of": {"carriers": "electrons"}, "method": {"name": "Boltzmann equation at a constant relaxation time, on r²SCAN's bands with spin–orbit coupling", "program": "The DFT code and BoltzTraP2 26.3.1", "known_error": "In our only tests with gaps over 1 eV in r²SCAN, on three oxides and TiCoSb, whose gaps reach 2.2 eV, it fell short of all 14 measured coefficients, typically by a third. Our checks add no k-points between the lines that a note describes, so a value can occasionally be off by several times what they show, above all where many bands cross near an edge, as in a supercell."}, "notes": ["Each mass is that of one parabolic band with as many electrons and the same conductivity or Seebeck coefficient.", "While one sign of carrier conducts, the coefficient depends on how the relaxation time changes with energy, and not on its length. The second set of values has scattering in proportion to the density of states, which in doped crystals missed measurements by more, nearly always falling short, and sometimes had the wrong sign.", "The highest power factor is sought among the dopings of 10¹⁷ to 10²¹ per cm³ that give the coefficient the carriers' own sign, and leave the Fermi level within 0.5 eV of the gap.", "Doping only moves the Fermi level in the static crystal's bands, which is crude at 10²¹ per cm³. Phonon drag and polarons are left out, and whether the crystal can be so doped or so heated isn't calculated.", "The remaining notes are on the crystal's structure and ground state.", "In a wide-gap oxide of Ti, V, Nb, Ta, Mo or W, the gap in r²SCAN is typically 0 to 15% below the measured edge of absorption, by our tests."], "caution": "Some of these results are doubtful; see the notes after them.", "values": {"net_doping_per_cm3": [1e+18, 1e+19, 1e+20, 1e+21], "seebeck_coefficient_microvolt_per_K": {"300 K": [-660, -462, -263, -75], "600 K": [-712, -514, -315, -116], "900 K": [-738, -540, -341, -139]}, "seebeck_coefficient_with_scattering_by_density_of_states_microvolt_per_K": {"300 K": [-655, -457, -259, -61], "600 K": [-706, -507, -309, -111], "900 K": [-732, -533, -334, -133]}, "seebeck_coefficient_by_axis_microvolt_per_K": {"best conducting": {"300 K": [-662, -464, -265, -76], "600 K": [-714, -516, -317, -118], "900 K": [-739, -541, -342, -140]}, "second": {"300 K": [-610, -411, -211, -67], "600 K": [-663, -464, -268, -89], "900 K": [-709, -511, -314, -118]}, "third": {"300 K": [-629, -431, -236, -24], "600 K": [-682, -484, -283, -56], "900 K": [-700, -501, -302, -104]}}, "conductivity_over_relaxation_time_1e18_per_ohm_m_s": {"300 K": [0.017, 0.17, 1.7, 16], "600 K": [0.016, 0.16, 1.5, 14], "900 K": [0.014, 0.14, 1.3, 12]}, "conductivity_over_relaxation_time_by_axis_1e18_per_ohm_m_s": {"best conducting": {"300 K": [0.049, 0.49, 4.9, 45], "600 K": [0.045, 0.45, 4.5, 41], "900 K": [0.039, 0.39, 3.9, 35]}, "second": {"300 K": [0.0017, 0.017, 0.16, 0.9], "600 K": [0.001, 0.01, 0.096, 0.7], "900 K": [0.00073, 0.0073, 0.071, 0.56]}, "third": {"300 K": [0.0011, 0.011, 0.1, 0.66], "600 K": [0.0008, 0.008, 0.077, 0.5], "900 K": [0.00059, 0.0059, 0.057, 0.39]}}, "fermi_level_above_the_conduction_band_bottom_eV": {"300 K": [-0.14, -0.08, -0.02, 0.09], "600 K": [-0.33, -0.21, -0.09, 0.07], "900 K": [-0.53, -0.35, -0.17, 0.05]}, "conductivity_mass_in_electron_masses": {"300 K": [1.6, 1.6, 1.6, 1.8], "600 K": [1.8, 1.8, 1.8, 2.0], "900 K": [2.1, 2.1, 2.1, 2.3]}, "seebeck_mass_in_electron_masses": {"300 K": [3.6, 3.6, 3.5, 2.6], "600 K": [2.7, 2.7, 2.7, 2.2], "900 K": [2.2, 2.2, 2.2, 1.8]}, "highest_power_factor_over_relaxation_time_1e10_W_per_m_K2_s": {"300 K": 14, "600 K": 23, "900 K": 26}, "doping_at_that_power_factor_per_cm3": {"300 K": 3e+20, "600 K": 5e+20, "900 K": 6e+20}, "seebeck_coefficient_at_that_power_factor_microvolt_per_K": {"300 K": -174, "600 K": -182, "900 K": -190}, "gap_of_these_bands_eV": 3.17}, "structure": {"cell": {"a": 13.728, "b": 5.597, "c": 10.442, "beta": 98.17}, "sites": [["Sr", "2a", 0, 0, 0], ["Sr", "4i", 0.0829, 0, 0.6615], ["Sr", "4i", 0.2924, 0, 0.9125], ["Sr", "4i", 0.3604, 0, 0.5474], ["W", "4i", 0.1748, 0, 0.2825], ["W", "4i", 0.4638, 0, 0.1808], ["O", "2b", 0, 0.5, 0], ["O", "4i", 0.1007, 0, 0.4277], ["O", "4i", 0.1949, 0, 0.1118], ["O", "4i", 0.4535, 0, 0.3559], ["O", "8j", 0.0713, 0.2598, 0.2149], ["O", "8j", 0.1219, 0.2549, 0.8706], ["O", "8j", 0.2426, 0.2582, 0.6539]], "relaxed_in": "r²SCAN", "starting_structure": "a calculated one from the Materials Project"}, "ground_state": {"method": "r²SCAN", "program": "dft", "energy_above_hull_meV_per_atom": 4, "magnetic_order": "none"}, "notes_on_the_results": {"notes": ["The bands have a gap of 3.17 eV, against a gap of 3.21 eV without spin–orbit coupling.", "Within 0.3 eV of their bottom, the conduction bands have minima at the zone-boundary point k = (1, 0, 0) (one valley) and at the zone-boundary point k = (1, 0, −0.5) (one valley, 0.05 eV higher). Here k is in the reciprocal axes of the conventional cell. Valleys with a barrier of under 15 meV between them count as one. Where two bands cross, the interpolation can make the crossing look like a valley.", "The sums count the calculated bands' states within 1.2 eV of the band edges, with BoltzTraP2's limit on the Fermi function's argument (fd._FD_XMAX) set to 60. For the second set, our script finds the mean squared velocity at each energy in bins of 0.005 meV, on up to eight randomly shifted k-meshes.", "BoltzTraP2 interpolated the bands from 794 k-points that symmetry leaves distinct, and misses further points near the edges by about 1 meV. The crystal's lattice planes lie up to 10.3 Å apart, so each k-point near a band edge was put on a line of 16 across the zone, at right angles to those planes. As a check, the sums were repeated with lines of half as many, and with a Fourier series that is smoother from one line to the next, each time with other random shifts. That changes the given tables of Seebeck coefficients and conductivities by 1% or less, with a coefficient's size taken as at least 86 μV/K and at most 500.", "The values without an axis are for grains of all orientations side by side. In so low a symmetry the axes are the conductivity's principal ones, which are found anew at each doping and temperature. It can conduct under 5% as well along the second and along the third as it does at best, so the coefficient there is of little use."]}, "run_times": {"this_property": ["r²SCAN+SOC single point with band energies, 2 runs (30 atoms, 30 k-points): 54 s (bands at 32 k-points) and 97 s (bands at 90 k-points) on 16 vCPUs (AMD EPYC).", "r²SCAN+SOC single point with band energies, 5 runs (30 atoms, 30 k-points): from 2.7 min to 5.2 min (both of those: bands at 144 k-points) on 16 vCPUs (Intel Xeon), summing to 21 min.", "BoltzTraP2, band interpolation and Boltzmann transport, 3 runs (30 atoms, 25 bands): from 30 s (402 irreducible k-points) to 48 s (794 irreducible k-points) on 4 vCPUs (AMD EPYC), summing to 1.9 min.", "BoltzTraP2, band interpolation and search for valleys (30 atoms, 25 bands, 82 irreducible k-points): 2 s on 4 vCPUs (AMD EPYC).", "Together these used 6.4 vCPU-hours."]}}